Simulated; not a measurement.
{"material": "amorphous SrTiO₃", "defect": "W in place of Ti", "method": "These results are calculated by density functional theory, in the hybrid HSE06 unless a key names another functional. The film is modelled by 6 periodic cells, with no surface, which were chosen from 8 for a low energy and a wide gap. First the learned potential PET-MAD-S 1.6 quenched them from the melt at about 60 K/ps, with springs to keep hot anions from pairing. r²SCAN then aged each by keeping whichever of over 100 local disturbances lowered it, and r²SCAN+rVV10 relaxed it to zero stress. Plain r²SCAN then relaxed its atoms once more. Each site is a random Ti atom of a cell. The film only relaxes about the defect, and isn't melted or annealed with it, so an impurity that was there during growth may be bonded otherwise. Our plane-wave PAW DFT code relaxed each charge at fixed volume and spin, first in r²SCAN (500 eV) from distorted starts and from the neighbouring charges' structures, and then in HSE06 (450 eV) from the best of those, at Γ. Spin–orbit coupling and zero-point motion are left out. Charged cells have Kumagai and Oba's correction, and vertical levels that of Gake et al., both in our own code, with the film's dielectric constants from perturbation theory in r²SCAN, at Γ in one to three of its cells.", "known_error": "In our tests, mostly on vacancies, H and main-group guests in oxides and nitrides, a site's thermodynamic level in HSE06 moved by 0.05 eV in VASP at the same structures (root mean square), by 0.2 in a cell four times as large, and by 0.2 with 60% more starts, which moved a mean of six sites by 0.1. Most hardly moved, and a few by 1 eV or more. Those starts moved HSE06's vertical levels by 0.4 eV, and formation energies in both HSE06 and r²SCAN by 0.2, apart from two sites in Si₃N₄. Where we compared them, HSE06's gaps of such cells lay from about 1.5 eV under measured ones (SiO₂ and AlN) to about 1 over (Nb₂O₅), so whether a level near an edge is in a real film's gap isn't settled.", "check_against_measurements": "In HSE06, eleven vertical levels in amorphous oxides were 0.9 eV from measured absorption, photoemission and detrapping energies (root mean square), which misses our bar of 0.6, though an absorption also has the attraction that these leave out. The error in a change was 1.2 eV, against 2.1 for predicting none. HSE06's thermodynamic levels in two silicate glasses failed against redox potentials in melts: under 80% of pairs were in order, and changes were worse than predicting none. A melt compensates each charge and these cells don't, and the errors follow the defect's charge, by about 1 eV for each unit.", "definitions": "A level is the Fermi level at which two relaxed charges are equal in energy, whatever barrier lies between them. A vertical level keeps the atoms of its first charge, and has no attraction between electron and hole. Each method's edges are its own highest filled and lowest empty levels of the same cell with nothing added. They can be tail states, and they and the film's own traps can lie on the miscoordinated atoms that a fast quench leaves. U is the level at which a charge gains an electron less that at which it loses one. It is given only at sites where every carrier is on or beside the defect, and the spin on the W changes in both steps with no bond between anions made or broken, so its mean needn't be the difference of the mean levels. A carrier counts as spread if under about half of it lies in a sphere of 15 atoms' volume. So small a cell can't hold a shallow, hydrogen-like state. A state with no unpaired electron is spin-restricted. Each method has its own state of each charge, which is the lowest that it found, except that one with a spread carrier has to be 0.7 eV lower to count, and one with a carrier trapped elsewhere 0.5 eV. Charges that weren't tried can be lower, as the film itself can trap further carriers. A bond is any contact within 0.45 Å of the covalent radii's sum that no third atom bridges at over 80°. Formation energies have the Fermi level at the method's own valence edge, and exchange atoms with bcc W and ω-Ti. They leave out what the glass itself gained, where undoing the defect shows a gain. If the W held all the change, its formal valence would be the charge plus 4. An atom's spin or share is that in its Voronoi cell.", "charges_tried": ["+2", "+1", "0", "−1"], "site": "1 of 6", "place_angstrom": [10.62, 2.98, 5.68], "bonds_of_the_Ti_that_was_there_in_r2scan": "O at 1.73, O at 1.79, O at 1.86, O at 1.88 Å", "the_host_cells_atoms_by_number_of_bonds_in_r2scan": {"O": {"2": 1, "3": 10, "4": 48, "5": 4}, "Sr": {"5": 1, "6": 8, "7": 9, "8": 2, "9": 1}, "Ti": {"4": 3, "5": 17, "6": 1}}, "structure_before_relaxing_made_from_the_r2scan_host": {"lattice_angstrom": [[11.994, 0.197, -0.07], [0.201, 11.336, -0.005], [-0.07, -0.004, 11.372]], "positions_angstrom": {"O1": [6.09, 8.3, 1.31], "O2": [8.15, 10.13, 2.03], "O3": [11.66, 6.28, 7.57], "O4": [7.98, 3.08, 9.49], "O5": [3.28, 1.08, 1.84], "O6": [11.63, 4.36, 5.38], "O7": [2.01, 10.99, 9.02], "O8": [2.81, 3.85, 11.35], "O9": [4.29, 8.59, 3.77], "O10": [4.57, 6.21, 6.35], "O11": [7.09, 2.88, 3.78], "O12": [4.93, 10.62, 11.41], "O13": [2.31, 11.49, 6.18], "O14": [8.12, 6.04, 11.34], "O15": [1.12, 10.56, 0.79], "O16": [10.09, 4.33, 10.76], "O17": [11.24, 0.11, 7.97], "O18": [6.34, 3.1, 7.26], "O19": [0.9, 2.16, 8.48], "O20": [9.25, 8.57, 6.23], "O21": [9.56, 2.93, 4.23], "O22": [7.79, 4.93, 5.82], "O23": [4.37, 6.12, -0.12], "O24": [10.22, 0.07, 12.96], "O25": [8.97, 10.88, 7.54], "O26": [0.01, 1.77, 0.14], "O27": [7.5, 10.69, 4.61], "O28": [1.39, 10.62, 3.68], "O29": [10.06, -0.73, 5.0], "O30": [4.81, 1.34, 4.69], "O31": [5.45, 10.7, 2.8], "O32": [4.74, 3.23, 2.61], "O33": [8.25, 8.43, 8.92], "O34": [5.12, 7.76, 8.53], "O35": [9.58, 11.14, 10.25], "O36": [4.48, 2.45, 9.77], "O37": [12.39, 13.31, 2.86], "O38": [6.13, 3.93, 0.17], "O39": [0.68, 5.22, 2.01], "O40": [6.35, 1.45, 1.65], "O41": [8.4, 3.33, 1.28], "O42": [7.12, 8.16, 4.42], "O43": [5.22, 9.85, 6.03], "O44": [9.83, 8.31, 3.54], "O45": [2.27, 2.15, 4.55], "O46": [6.62, 10.97, 8.75], "O47": [-0.22, 1.33, 5.84], "O48": [4.57, 4.8, 8.81], "O49": [4.4, 1.14, 7.47], "O50": [8.0, 5.59, 8.46], "O51": [9.63, 3.23, 7.26], "O52": [2.21, 7.55, 1.83], "O53": [7.51, 9.99, 11.02], "O54": [2.61, 8.08, 7.53], "O55": [3.04, 5.38, 3.61], "O56": [10.24, 8.73, 0.45], "O57": [9.45, 5.47, 3.42], "O58": [0.33, 7.6, 9.86], "O59": [11.9, 8.99, 7.14], "O60": [0.78, 7.37, 4.32], "O61": [3.47, 3.27, 6.62], "O62": [6.75, 5.18, 2.92], "O63": [2.16, 5.92, 8.65], "Sr64": [9.96, 6.74, 9.65], "Sr65": [6.41, 1.33, 10.59], "Sr66": [4.73, 6.64, 2.34], "Sr67": [5.03, 4.28, 4.93], "Sr68": [2.3, 3.32, 2.38], "Sr69": [2.48, 8.97, 5.35], "Sr70": [6.99, 7.32, 6.85], "Sr71": [1.75, 6.1, 11.19], "Sr72": [6.67, 0.59, 6.54], "Sr73": [11.78, 9.18, 2.56], "Sr74": [-0.04, 9.91, 10.06], "Sr75": [8.47, 0.95, 3.17], "Sr76": [4.3, 10.08, 8.4], "Sr77": [3.23, 9.9, 1.84], "Sr78": [10.38, 2.11, 9.43], "Sr79": [2.38, 1.46, 10.65], "Sr80": [1.27, 4.2, 7.23], "Sr81": [10.74, 3.95, 1.96], "Sr82": [6.41, 7.42, 10.43], "Sr83": [8.27, 7.2, 2.15], "Sr84": [10.73, 6.7, 5.3], "Ti85": [4.41, 4.39, 10.7], "Ti86": [0.86, 7.32, 8.16], "Ti87": [8.32, 4.26, 11.03], "Ti88": [5.77, 9.5, 4.38], "Ti89": [11.96, 0.8, 1.38], "Ti90": [1.63, 6.36, 3.08], "Ti91": [0.91, 0.54, 7.72], "Ti92": [4.81, 1.26, 2.72], "Ti93": [3.47, 1.47, 5.9], "Ti94": [6.34, 10.05, 1.13], "Ti95": [9.3, 10.22, 0.55], "Ti96": [7.97, 4.0, 7.76], "Ti97": [8.2, 10.2, 9.12], "Ti98": [0.95, 0.9, 4.45], "Ti99": [3.86, 6.63, 7.9], "Ti100": [8.18, 4.41, 4.14], "Ti101": [8.75, 9.27, 4.61], "Ti102": [10.47, 10.13, 6.71], "Ti103": [6.5, 3.46, 2.02], "Ti104": [4.69, 3.03, 8.06], "W105": [10.62, 2.98, 5.68]}}, "gap_in_hse06_ev": 4.8, "gap_in_r2scan_ev": 3.48, "levels": [{"charges": "+2/+1", "above_valence_edge_in_hse06_ev": 3.16, "below_conduction_edge_in_hse06_ev": 1.64, "above_valence_edge_in_r2scan_ev": 2.46}, {"charges": "+1/0", "above_valence_edge_in_hse06_ev": 3.71, "below_conduction_edge_in_hse06_ev": 1.08, "above_valence_edge_in_r2scan_ev": 2.98}, {"charges": "0/−1", "above_valence_edge_in_hse06_ev": 4.26, "below_conduction_edge_in_hse06_ev": 0.54, "above_valence_edge_in_r2scan_ev": 3.32}], "vertical_levels": [{"from_charge": "+2", "to_charge": "+1", "above_valence_edge_in_hse06_ev": 4.22, "below_conduction_edge_in_hse06_ev": 0.58}, {"from_charge": "+1", "to_charge": "+2", "above_valence_edge_in_hse06_ev": 1.94, "below_conduction_edge_in_hse06_ev": 2.85}, {"from_charge": "0", "to_charge": "+1", "above_valence_edge_in_hse06_ev": 2.2, "below_conduction_edge_in_hse06_ev": 2.6}, {"from_charge": "−1", "to_charge": "0", "above_valence_edge_in_hse06_ev": 3.09, "below_conduction_edge_in_hse06_ev": 1.71}], "u_by_charge_in_hse06_ev": {"+1": 0.56, "0": 0.55}, "states_in_hse06": [{"charge": "+2", "unpaired_electrons": 0, "lowest_of_the_charges_tried_at_fermi_levels": "below 3.16 eV", "formation_energy_in_r2scan_ev": -0.36, "correction_included_in_hse06_ev": 0.58, "bonds_of_the_added_W": "O at 1.74, O at 1.78, O at 1.84, O at 1.85, O at 2.12 Å", "other_minima": [{"uncorrected_energy_over_this_in_hse06_ev": 0.26, "unpaired_electrons": 0}], "unpaired_electrons_tried_in_either_method": [0], "starts": {"HSE06": 2, "r²SCAN": 8}, "largest_force_ev_per_angstrom": 0.03, "relaxed_positions_of_atoms_that_moved_over_0.15_angstrom": {"O3": [11.74, 6.36, 7.46], "O7": [1.89, 11.55, 8.96], "O10": [3.76, 6.18, 6.37], "O11": [7.29, 2.87, 3.74], "O15": [1.22, 10.67, 0.68], "O17": [11.21, 0.23, 7.83], "O19": [0.28, 2.54, 7.6], "O21": [9.61, 2.85, 4.71], "O28": [1.51, 10.51, 3.66], "O47": [-0.34, 1.19, 5.54], "O48": [4.45, 4.75, 8.75], "O50": [7.84, 5.62, 8.55], "O54": [2.53, 8.26, 7.78], "O57": [9.48, 5.32, 3.49], "O59": [11.8, 9.08, 7.33], "O63": [2.09, 6.02, 8.79], "Sr64": [9.91, 6.85, 9.81], "Sr67": [4.92, 4.46, 4.96], "Sr69": [2.62, 8.78, 5.4], "Sr70": [7.11, 7.43, 6.91], "Sr74": [0.02, 10.04, 9.92], "Sr75": [8.59, 0.88, 3.25], "Sr79": [2.67, 1.31, 10.9], "Sr80": [1.59, 4.59, 6.94], "Sr81": [10.76, 3.98, 1.8], "Ti86": [0.78, 7.41, 8.25], "Ti91": [0.8, 0.74, 7.53], "Ti98": [1.04, 0.8, 4.3], "Ti99": [3.7, 6.71, 8.02], "W105": [10.85, 2.97, 5.97]}}, {"charge": "+1", "unpaired_electrons": 1, "carriers": "on or beside the defect", "lowest_of_the_charges_tried_at_fermi_levels": "above 3.16 eV and below 3.71 eV", "formation_energy_in_r2scan_ev": 2.1, "correction_included_in_hse06_ev": 0.2, "bonds_of_the_added_W": "O at 1.75, O at 1.90, O at 1.91, O at 1.91, O at 2.11 Å", "atoms_with_most_spin": [{"atom": "W105", "spin": 0.68}], "other_minima": [{"uncorrected_energy_over_this_in_hse06_ev": 0.4, "unpaired_electrons": 1}], "unpaired_electrons_tried_in_either_method": [1], "starts": {"HSE06": 3, "r²SCAN": 11}, "largest_force_ev_per_angstrom": 0.039, "relaxed_positions_of_atoms_that_moved_over_0.15_angstrom": {"O3": [11.76, 6.34, 7.43], "O6": [11.76, 4.39, 5.21], "O7": [1.89, 11.55, 8.9], "O10": [3.81, 6.16, 6.37], "O17": [11.19, 0.24, 7.78], "O19": [0.31, 2.55, 7.55], "O21": [9.56, 2.95, 4.57], "O22": [7.64, 4.94, 5.9], "O26": [0.05, 1.68, -0.09], "O37": [12.5, 13.24, 2.66], "O47": [-0.36, 1.18, 5.45], "O53": [7.51, 10.22, 11.03], "O54": [2.52, 8.25, 7.76], "O59": [11.78, 9.06, 7.32], "O63": [2.09, 6.0, 8.76], "Sr64": [9.89, 6.85, 9.82], "Sr67": [5.0, 4.44, 4.94], "Sr69": [2.59, 8.84, 5.4], "Sr70": [7.11, 7.43, 6.91], "Sr74": [0.02, 10.05, 9.88], "Sr79": [2.64, 1.31, 10.87], "Sr80": [1.62, 4.6, 6.84], "Ti89": [11.96, 0.8, 1.2], "Ti91": [0.79, 0.74, 7.47], "Ti98": [1.01, 0.81, 4.28], "Ti99": [3.71, 6.7, 8.01], "Ti100": [8.18, 4.36, 4.28], "W105": [10.91, 3.05, 5.92]}}, {"charge": "0", "unpaired_electrons": 0, "carriers": "on or beside the defect", "lowest_of_the_charges_tried_at_fermi_levels": "above 3.71 eV and below 4.26 eV", "formation_energy_in_r2scan_ev": 5.08, "bonds_of_the_added_W": "O at 1.75, O at 1.93, O at 1.94, O at 1.94, O at 2.20 Å", "other_minima": [{"uncorrected_energy_over_this_in_hse06_ev": 0.04, "unpaired_electrons": 2, "carriers": "some trapped elsewhere in the film"}, {"uncorrected_energy_over_this_in_hse06_ev": 0.11, "unpaired_electrons": 0}, {"uncorrected_energy_over_this_in_hse06_ev": 0.64, "unpaired_electrons": 2}], "unpaired_electrons_tried_in_either_method": [0, 2], "starts": {"HSE06": 5, "r²SCAN": 17}, "largest_force_ev_per_angstrom": 0.04, "relaxed_positions_of_atoms_that_moved_over_0.15_angstrom": {"O1": [6.15, 8.32, 1.14], "O3": [11.8, 6.29, 7.4], "O6": [11.83, 4.39, 5.2], "O7": [1.89, 11.58, 8.87], "O10": [3.84, 6.2, 6.36], "O11": [7.25, 3.06, 3.84], "O17": [11.22, 0.21, 7.75], "O18": [6.42, 2.99, 7.44], "O19": [0.29, 2.58, 7.56], "O21": [9.8, 2.66, 4.28], "O22": [7.72, 4.93, 6.07], "O23": [4.26, 6.11, -0.28], "O26": [0.04, 1.73, -0.06], "O30": [4.86, 1.18, 4.68], "O32": [4.83, 3.17, 2.78], "O33": [8.18, 8.49, 9.05], "O35": [9.74, 11.02, 10.19], "O37": [12.58, 13.24, 2.64], "O47": [-0.34, 1.19, 5.45], "O50": [7.97, 5.61, 8.66], "O53": [7.55, 10.38, 11.06], "O54": [2.53, 8.24, 7.78], "O57": [9.4, 5.33, 3.57], "O59": [11.78, 9.01, 7.32], "O61": [3.68, 3.26, 6.46], "O62": [6.42, 5.32, 2.7], "Sr64": [9.9, 6.9, 9.91], "Sr66": [4.6, 6.76, 2.1], "Sr67": [5.14, 4.57, 4.87], "Sr69": [2.6, 8.86, 5.42], "Sr70": [7.16, 7.39, 6.95], "Sr74": [0.08, 10.02, 9.84], "Sr79": [2.6, 1.34, 10.85], "Sr80": [1.67, 4.56, 6.81], "Sr82": [6.35, 7.21, 10.36], "Sr83": [8.16, 7.1, 2.25], "Ti89": [11.97, 0.81, 1.2], "Ti91": [0.78, 0.79, 7.44], "Ti98": [1.02, 0.83, 4.3], "Ti99": [3.73, 6.7, 8.01], "Ti100": [8.62, 4.12, 4.58], "Ti103": [6.54, 3.64, 2.1], "W105": [10.85, 3.09, 5.86]}}, {"charge": "−1", "unpaired_electrons": 1, "carriers": "on or beside the defect", "lowest_of_the_charges_tried_at_fermi_levels": "above 4.26 eV", "formation_energy_in_r2scan_ev": 8.4, "correction_included_in_hse06_ev": 0.02, "bonds_of_the_added_W": "O at 1.77, O at 1.88, O at 1.92, O at 2.06 Å", "atoms_with_most_spin": [{"atom": "W105", "spin": 0.69}], "other_minima": [{"uncorrected_energy_over_this_in_hse06_ev": -0.15, "unpaired_electrons": 1, "carriers": "some trapped elsewhere in the film"}, {"uncorrected_energy_over_this_in_hse06_ev": -0.11, "unpaired_electrons": 1, "carriers": "some trapped elsewhere in the film"}, {"uncorrected_energy_over_this_in_hse06_ev": -0.04, "unpaired_electrons": 3, "carriers": "some trapped elsewhere in the film"}, {"uncorrected_energy_over_this_in_hse06_ev": 0.07, "unpaired_electrons": 3, "carriers": "some trapped elsewhere in the film"}, {"uncorrected_energy_over_this_in_hse06_ev": 0.41, "unpaired_electrons": 3, "carriers": "some trapped elsewhere in the film"}], "unpaired_electrons_tried_in_either_method": [1, 3], "starts": {"HSE06": 7, "r²SCAN": 16}, "largest_force_ev_per_angstrom": 0.019, "relaxed_positions_of_atoms_that_moved_over_0.15_angstrom": {"O6": [11.82, 4.39, 4.98], "O7": [2.09, 10.9, 9.14], "O13": [2.37, 11.46, 6.33], "O15": [1.09, 10.5, 0.94], "O17": [11.36, -0.07, 8.02], "O19": [1.05, 2.08, 8.68], "O21": [9.5, 3.04, 4.08], "O26": [-0.05, 1.56, -0.02], "O28": [1.09, 10.76, 3.84], "O37": [12.46, 13.42, 2.67], "O45": [2.16, 2.19, 4.65], "O47": [0.0, 1.55, 6.33], "O50": [8.24, 5.48, 8.28], "O51": [9.48, 2.91, 6.98], "O59": [11.92, 8.83, 6.96], "Sr69": [2.29, 9.06, 5.36], "Sr73": [11.69, 9.3, 2.65], "Sr74": [0.03, 9.87, 10.19], "Sr78": [10.35, 1.99, 9.31], "Sr80": [1.22, 4.05, 7.27], "Ti91": [1.01, 0.49, 7.85], "Ti96": [8.03, 3.88, 7.64], "Ti98": [0.71, 1.09, 4.55], "W105": [10.81, 3.0, 5.42]}}]}